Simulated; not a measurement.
{"formula": "TlCdFe2Cl8", "space_group": "P1", "property": "refractive index and optical absorption", "method": {"name": "r²SCAN+U+rVV10 by independent particles, moved to HSE06's gap, without excitons, local fields, phonons or spin–orbit coupling", "program": "dft", "known_error": "We have no test on magnets, and in our tests on 54 other crystals with direct gaps over 1.2 eV, it missed the refractive index measured below the gap by 3% on average."}, "notes": ["In a magnet one shift for all transitions is crude, and those within an ion's own shell, which colour many such crystals, are missing. If p, d or f levels of Tl form a band edge, spin–orbit coupling mixes them, which can brighten a weak or forbidden transition, though not one that parity forbids, and can shrink the spread between polarisations.", "The onsets share the error of HSE06's gap. In our tests on 44 magnetic insulators of 3d metals, HSE06 missed the measured gap, mostly an edge of absorption, by 0.7 eV on average, and was usually too wide.", "Coordinates of k are in the reciprocal axes of the conventional cell.", "The remaining notes are on the crystal's structure and ground state.", "In our tests on five chlorides and bromides, the gap in r²SCAN with a U was up to 1.5 eV too narrow.", "r²SCAN+U+rVV10 can choose the wrong magnetic order, or give one to a crystal that really has none.", "With a U, an order of the d orbitals can distort a crystal far more than it really does."], "caution": "The crystal's structure or ground state is in some doubt; see the notes after the results.", "structure": {"cell": {"a": 6.178, "b": 6.194, "c": 9.169, "alpha": 82.39, "beta": 83.02, "gamma": 71.15}, "sites": [["Tl", "1a", 0, 0, 0], ["Cd", "1a", 0.0131, 0.9516, 0.4752], ["Fe", "1a", 0.3813, 0.3244, 0.2656], ["Fe", "1a", 0.6047, 0.5426, 0.7053], ["Cl", "1a", 0.2224, 0.6726, 0.7074], ["Cl", "1a", 0.2559, 0.2037, 0.4999], ["Cl", "1a", 0.2738, 0.7282, 0.2686], ["Cl", "1a", 0.3494, 0.2416, 0.0384], ["Cl", "1a", 0.7122, 0.6134, 0.9062], ["Cl", "1a", 0.7178, 0.1628, 0.6978], ["Cl", "1a", 0.7423, 0.6927, 0.495], ["Cl", "1a", 0.7845, 0.2419, 0.2764]], "relaxed_in": "r²SCAN+U+rVV10 (U = 2.5 eV on Fe)", "starting_structure": "a calculated one from the Alexandria database"}, "values": {"refractive_index_at_long_wavelengths": 1.87, "electronic_permittivity": 3.48, "refractive_index_at_589_nm": 1.94, "refractive_index_at_589_nm_by_polarisation": {"at 42° from a": 1.92, "at 50° from b": 1.92, "at 20° from c": 1.99}, "birefringence_at_long_wavelengths": 0.061, "birefringence_at_589_nm": 0.075, "abbe_number": null, "onset_of_direct_absorption_at_1_per_μm_eV": 2.67, "onset_above_band_gap_eV": 1.17, "onset_of_direct_absorption_at_10_per_μm_eV": 3.68, "direct_absorption_at_589_nm_per_μm": 0, "efficiency_of_an_ideal_solar_cell_0.5_μm_thick_by_direct_absorption_percent": 4.5}, "ground_state": {"method": "r²SCAN+U+rVV10", "program": "dft", "energy_above_hull_meV_per_atom": 69, "magnetic_order": "ferrimagnetic", "kind_of_order_is_decided_in_this_method": false}, "notes_on_the_results": {"notes": ["Every transition is moved up by 0.71 eV, which makes the least direct gap 2.59 eV, as in HSE06. The band gap in HSE06 is 1.50 eV, and without a phonon or the flip of a spin nothing is absorbed between the two.", "The transition across r²SCAN+U+rVV10's least direct gap, at the zone-boundary point k = (0.5, 0, 0.5), is weak: its Kane energy 2|p|²/m is 0.01 eV, as a mean over polarisations. No transition at that point up to 3.0 eV higher has a mean Kane energy of 1 eV.", "Some polarisation reaches 1 per μm at 2.63 eV, and at 2.73 eV all of them do, a spread of 0.10 eV. The first polarisation lies at 34° from c and the last at 40° from c, 68° apart.", "Up to 10 eV, the mean ε₂, smoothed by 0.1 eV, has peaks of 1.5 at 3.9 eV and 3.5 at 7.5 eV.", "The mean index rises by 0.0938 from 656 to 486 nm, for an Abbe number of 10.1, which doesn't count, since the crystal absorbs at or near those wavelengths.", "Sunlight (AM1.5G) offers 29.1 mA/cm² above the band gap of 1.50 eV, of which a film 500 nm thick on a mirror, with no reflection at its front, absorbs 4.3 by direct transitions. With only the radiative loss of a perfect absorber with that gap, a film's efficiency would be 4.5%.", "The remaining notes are on the crystal's structure and ground state.", "The crystal's relaxation began in space group C2/m with 12 atoms in the primitive cell, and didn't keep that symmetry.", "The magnetic order is undecided, since the lowest states are too close to rank with confidence.", "Against the structure on which the magnetic orders were first compared, the lowest one's relaxation strains the crystal by up to 1.2% and shifts atoms by up to 0.35 Å."]}, "run_times": {"this_property": ["HSE06 single point with band energies (12 atoms, 24 k-points, bands at 7 k-points, spin-polarised): 40 s on 16 vCPUs (AMD EPYC).", "r²SCAN+U+rVV10 single point with independent-particle optics (12 atoms, 120 k-points, 130 bands, k·p interpolation between the k-points, spin-polarised): 3.0 min on 16 vCPUs (Intel Xeon).", "r²SCAN+U+rVV10 single point with independent-particle optics (12 atoms, 120 k-points, 1 k-point for the optics, 33 empty bands, spin-polarised): 6.0 min on 16 vCPUs (Intel Xeon).", "Together these used 2.6 vCPU-hours."]}}